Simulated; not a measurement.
{"formula": "Y2Mn17C3", "space_group": "R3", "property": "orbital make-up of the electronic states", "method": {"name": "r²SCAN, with Löwdin's projections of the states", "program": "our DFT code", "known_error": "In our tests on 61 crystals, our DFT code and VASP agreed within 0.05 eV on a centre and 1 point on a share nine times in ten, but another choice of orbitals often changes a share by 10 to 60% of itself, and typically moves a centre by 0.1 eV, or by 0.3 for an early metal's d and 0.7 for a metal's p."}, "notes": ["Our DFT code projects the states on free atoms' orbitals, made orthogonal by Löwdin's method, and our own script averages over energy, so counts and shares are approximate.", "A shell's centre is the mean energy of the middle 80% of its filled states, over all its element's atoms, and its marks are the means around their 10% and 90% points. Its count includes its share of the bonds, so a formally empty shell has one too.", "Energies are from the Fermi level, and states are counted down to −12 eV, or −17 for Y 4d and C 2p. A shell may have gaps between its marks, so its centre is a mean and needn't be a level. Weight in a distant band can pull a mark far out, and the centre too.", "Densities of states are of both spins, and are converged to about 5%, except beside narrow peaks and in dips. Those at the Fermi level are averaged over about 0.1 eV, so beside a steep edge they take in its tail.", "The rest of the states lies in shells that aren't named, such as most elements' outer s, or in no orbital, as between the atoms. Most metals' empty p shells aren't projected on, so their neighbours' counts and shares take in part of that weight.", "The d shell of Y is wide enough to take in part of the neighbours' states, so its weight in the filled states and at the Fermi level can be too high.", "The remaining notes are on the crystal's structure and ground state.", "A non-collinear magnetic order, of which none was calculated, may be lower.", "r²SCAN can give a metal moments that are too large, or that the real one lacks, and can choose the wrong order.", "r²SCAN's large moments on Mn made several metals' volumes over 5% too large in our tests."], "caution": "The crystal's structure or ground state is in some doubt; see the notes after the results.", "structure": {"cell": {"a": 8.908, "c": 13.314}, "sites": [["Y", "3a", 0, 0, 0], ["Y", "3a", 0, 0, 0.3226], ["Mn", "3a", 0, 0, 0.5576], ["Mn", "3a", 0, 0, 0.7554], ["Mn", "9b", 0.0025, 0.4995, 0.8108], ["Mn", "9b", 0.0027, 0.2806, 0.6594], ["Mn", "9b", 0.0499, 0.6693, 0.3266], ["Mn", "9b", 0.1648, 0.3361, 0.847], ["Mn", "9b", 0.1739, 0.8245, 0.4948], ["C", "9b", 0.0002, 0.4963, 0.6629]], "relaxed_in": "r²SCAN", "starting_structure": "a calculated one from the Alexandria database"}, "values": {"filled_shells": {"Y 4d": {"electrons_per_atom": 2.3, "centre_eV": -2.62, "lower_mark_eV": null, "upper_mark_eV": -0.4}, "Mn 3d": {"electrons_per_atom": 5.7, "centre_eV": -3.02, "lower_mark_eV": -4.6, "upper_mark_eV": -1.0}, "C 2p": {"electrons_per_atom": 3.5, "centre_eV": -4.11, "lower_mark_eV": -5.8, "upper_mark_eV": -1.4}}, "states_at_the_fermi_level_per_eV_per_atom": 0.79, "mean_states_per_eV_per_atom_in_ranges_from_the_fermi_level": {"−1.5 to 0 eV": 0.65, "−0.3 to 0 eV": 0.67, "0 to 0.3 eV": 0.77, "0 to 1.5 eV": 0.95}, "shares_at_the_fermi_level_percent": {"Mn 3d": 73, "Y 4d": 8, "C 2p": 3, "the rest": 16}, "states_at_the_fermi_level_per_eV_per_atom_of_its_element": {"Y 4d": 0.69, "Mn 3d": 0.75, "C 2p": 0.15}}, "ground_state": {"method": "r²SCAN", "program": "our DFT code", "energy_above_hull_meV_per_atom": 26, "magnetic_order": "ferrimagnetic", "kind_of_order_is_decided_in_this_method": false}, "notes_on_the_results": {"notes": ["Part of Y 4d lies far down, among the s bands, which pull its lower mark down to −7.5 eV, so that isn't given as a value.", "Within 1.5 eV of the Fermi level the density of states, per eV and atom and averaged over about 0.1 eV, is highest (1.12) at +0.70 eV. Within 1.5 eV of the Fermi level it is lowest (0.51) at −0.30 eV.", "The remaining notes are on the crystal's structure and ground state.", "The crystal's structure is within 0.1 Å of space group R3m.", "The crystal's relaxation began in space group R-3m with 22 atoms in the primitive cell, and didn't keep that symmetry.", "The magnetic order is undecided, since the runs disagree on how the lowest states rank.", "Against the structure on which the magnetic orders were first compared, the lowest one's relaxation strains the crystal by up to 2.0% and shifts atoms by up to 0.15 Å."]}, "run_times": {"this_property": ["Our DFT code, r²SCAN single point with density of states (22 atoms, 6×6×6 k-mesh, 10×10×10 k-mesh for the density of states, spin-polarised): 9.7 min on 16 vCPUs (Intel Xeon)."]}}